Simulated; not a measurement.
{"formula": "C12H14N4O5", "space_group": "P-1", "property": "Bader charges", "method": {"name": "r²SCAN+rVV10, with Bader's analysis of the density", "program": "our DFT code", "known_error": "In our tests on over 100 crystals, our DFT code's and VASP's mean charges of an element differed by 0.01 e in the median, and by about 0.3 e at most, in perchlorates, where our DFT code's match a calculation with all the electrons."}, "notes": ["Sites are numbered by element in the order of the structure's list, and are given only where an element's atoms differ by 0.05 e or more.", "A Bader charge is not an oxidation state: in a salt it's usually smaller, and in an alloy it also counts how the atoms share the space.", "Our own script averages the atoms' charges, and gives any maximum of the density on a bond between two like atoms of a non-metal or metalloid to those atoms."], "caution": "The crystal's structure or ground state is in some doubt; see the notes after the results.", "values": {"mean_charges_e": {"C": 0.54, "H": 0.36, "O": -1.25, "N": -1.3}, "charges_of_unlike_sites_e": {"C1": 1.57, "C2": 0.57, "C3": 0.59, "C4": -0.01, "C5": -0.04, "C6": 0.54, "C7": -0.01, "C8": 1.56, "C9": 0.54, "C10": 0.59, "C11": 0.0, "C12": 0.54, "H1": 0.5, "H2": 0.11, "H3": 0.04, "H4": 0.07, "H5": 0.46, "H6": 0.52, "H7": 0.62, "H8": 0.64, "H9": 0.5, "H10": 0.12, "H11": 0.11, "H12": 0.06, "H13": 0.65, "H14": 0.63, "N1": -1.34, "N2": -1.31, "N3": -1.24, "N4": -1.31}, "mean_basin_volumes_Å3": {"C": 8.6, "H": 4.0, "O": 17.6, "N": 16.3}}, "structure": {"cell": {"a": 6.549, "b": 6.966, "c": 14.863, "alpha": 96.85, "beta": 98.2, "gamma": 105.76}, "sites": [["C", "2i", 0.1216, 0.0998, 0.1382], ["C", "2i", 0.188, 0.0292, 0.2984], ["C", "2i", 0.1923, 0.1714, 0.2396], ["C", "2i", 0.198, 0.4917, 0.7235], ["C", "2i", 0.1992, 0.5972, 0.6515], ["C", "2i", 0.2618, 0.5948, 0.8158], ["C", "2i", 0.2629, 0.8099, 0.6662], ["C", "2i", 0.2705, 0.9259, 0.5919], ["C", "2i", 0.2889, 0.2836, 0.4216], ["C", "2i", 0.3015, 0.4248, 0.3622], ["C", "2i", 0.325, 0.8076, 0.832], ["C", "2i", 0.3249, 0.9125, 0.7588], ["H", "2i", 0.0903, 0.1884, 0.0147], ["H", "2i", 0.1478, 0.8694, 0.2711], ["H", "2i", 0.1501, 0.3283, 0.7104], ["H", "2i", 0.1477, 0.5162, 0.5814], ["H", "2i", 0.1957, 0.3388, 0.8732], ["H", "2i", 0.2071, 0.3884, 0.1076], ["H", "2i", 0.1973, 0.7427, 0.0897], ["H", "2i", 0.2223, 0.9249, 0.4621], ["H", "2i", 0.2883, 0.5617, 0.9525], ["H", "2i", 0.3229, 0.3263, 0.4959], ["H", "2i", 0.3509, 0.5855, 0.3891], ["H", "2i", 0.3725, 0.8905, 0.902], ["H", "2i", 0.3801, 0.1597, 0.7137], ["H", "2i", 0.4224, 0.7256, 0.1239], ["O", "2i", 0.0398, 0.914, 0.1094], ["O", "2i", 0.2101, 0.8235, 0.5072], ["O", "2i", 0.2931, 0.6614, 0.0775], ["O", "2i", 0.3321, 0.1153, 0.6062], ["O", "2i", 0.3841, 0.1164, 0.7763], ["N", "2i", 0.1474, 0.237, 0.0836], ["N", "2i", 0.2352, 0.086, 0.3894], ["N", "2i", 0.2533, 0.3694, 0.2711], ["N", "2i", 0.2639, 0.4902, 0.8864]], "relaxed_in": "r²SCAN+rVV10", "starting_structure": "a measured one from the Crystallography Open Database"}, "ground_state": {"method": "r²SCAN+rVV10", "program": "our DFT code", "energy_above_hull_meV_per_atom": 176, "magnetic_order": "none"}, "notes_on_the_results": {"notes": ["The remaining notes are on the crystal's structure and ground state.", "Its volume ends 6% smaller than in the measured structure from which it began. The calculation leaves out thermal and zero-point expansion.", "In our tests on crystals of molecules, so narrow a gap in r²SCAN+rVV10 was typically 25 to 40% narrower than HSE06's, which may itself be too narrow."]}, "run_times": {"this_property": ["Our DFT code, r²SCAN+rVV10 single point with Bader charges (70 atoms, 72 k-points): 43 s on 16 vCPUs (AMD EPYC)."]}}